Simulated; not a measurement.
{"formula": "NaSrCeF6", "space_group": "P3", "property": "Bader charges", "method": {"name": "r²SCAN+U (U = 1 eV on Ce), with Bader's analysis of the density", "program": "our DFT code", "known_error": "In our tests on over 100 crystals, our DFT code's and VASP's mean charges of an element differed by 0.01 e in the median, and by about 0.3 e at most, in perchlorates, where our DFT code's match a calculation with all the electrons."}, "notes": ["A Bader charge is not an oxidation state: in a salt it's usually smaller, and in an alloy it also counts how the atoms share the space.", "Our own script averages the atoms' charges, and gives any maximum of the density on a bond between two like atoms of a non-metal or metalloid to those atoms.", "The remaining notes are on the crystal's structure and ground state.", "In our tests on UO₂, CeO₂ and CeF₃, the gap in r²SCAN+U was about 1 to 3 eV too narrow (against the measured gaps in Chen and Kaltsoyannis, J. Phys. Chem. C 126, 11426, 2022; Lukens et al., Chemical Science, 2023; and Itoh et al., Journal of Luminescence, 2009).", "r²SCAN+U can choose the wrong magnetic order, or give one to a crystal that really has none."], "caution": "The crystal's structure or ground state is in some doubt; see the notes after the results.", "structure": {"cell": {"a": 6.173, "c": 3.802}, "sites": [["Na", "1a", 0, 0, 0], ["Sr", "1b", "1/3", "2/3", 0.2383], ["Ce", "1c", "2/3", "1/3", 0.7196], ["F", "3d", 0.0742, 0.6968, 0.7359], ["F", "3d", 0.3926, 0.0961, 0.2225]], "relaxed_in": "r²SCAN+U (U = 1 eV on Ce)", "starting_structure": "a calculated one, made by putting other elements into a structure from the Materials Project or the Crystallography Open Database and relaxing it with the learned potential PET-OMat"}, "values": {"mean_charges_e": {"Na": 0.91, "Sr": 1.72, "Ce": 2.35, "F": -0.83}, "mean_basin_volumes_Å3": {"Na": 8.8, "Sr": 15.3, "Ce": 16.3, "F": 14.1}}, "ground_state": {"method": "r²SCAN+U", "program": "our DFT code", "energy_above_hull_meV_per_atom": 0, "magnetic_order": "antiferromagnetic", "kind_of_order_is_decided_in_this_method": false}, "notes_on_the_results": {"notes": ["The remaining notes are on the crystal's structure and ground state.", "The magnetic order is undecided, since the lowest states are too close to rank with confidence.", "The gap depends on the order: in r²SCAN+U and on the same k-points, another state, with a net moment of 1.0 μB per formula unit, has a gap that is 0.10 eV narrower."]}, "run_times": {"this_property": ["Our DFT code, r²SCAN+U single point with Bader charges (18 atoms, 144 k-points, spin-polarised): 12 s on 16 vCPUs (AMD EPYC)."]}}